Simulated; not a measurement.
{"formula": "ZnBeSi2N4", "space_group": "I-4", "property": "point defect", "of": {"defect": "Zn vacancy"}, "method": {"name": "HSE06 supercell at one k-point, with the atoms held where r²SCAN left them after a search in PBEsol, and corrected for its size", "program": "VASP 6.6.1, with our DFT code for the band gap and the permittivities, and pydefect 0.10.1 for the correction", "known_error": "This sort of defect wasn't checked systematically, but donors' levels deeper than 0.1 eV were 0.3 eV from measured ones on average, and anion vacancies' 0.5 eV; it binds localised holes less deeply than our study in r²SCAN, by up to 2 eV in the widest gaps."}, "notes": ["Charges from +4 to −2 were calculated, in a supercell of 96 atoms whose images lie 9.9 Å apart. There, at one mean-value k-point, away from Γ, VASP relaxed 41 defect structures with PBEsol, and then, with r²SCAN, the best at each charge that the defect held. A relaxation stops, often at its first step in the second functional, once it is predicted to gain under 4 meV more in the first or 8 meV in the second, and that gain is counted. One that runs out of steps may have up to 50 meV left. The size correction (after Kumagai and Oba) uses a static permittivity of 8.7 to 9.1 by axis.", "VASP then ran HSE06 on six of the defect's structures and on the perfect cell, with the atoms held. Those are the states that were stable in r²SCAN or might become so, and the hybrid hasn't tested any other charge. The valence-band top is the perfect cell's highest level, moved by r²SCAN's step from its k-point to the true top, and the gap of 4.8 eV is HSE06's by our DFT code.", "At a charge of 0 or above, the vacancy's holes can bond the anions around it in many ways. So further starting structures brought those anions together, or moved one towards the empty site. The most promising new structures, if any, were also relaxed in r²SCAN, and count where it finds them clearly lower. A still lower one isn't ruled out.", "The remaining notes are on the crystal's structure and ground state.", "The gap in r²SCAN is typically 20 to 30% too narrow, by our tests."], "caution": "Some of these results are doubtful; see the notes after them.", "structure": {"cell": {"a": 4.24, "c": 8.256}, "sites": [["Zn", "2a", 0, 0, 0], ["Be", "2c", 0, 0.5, 0.25], ["Si", "2b", 0, 0, 0.5], ["Si", "2d", 0, 0.5, 0.75], ["N", "8g", 0.219, 0.2311, 0.6336]], "relaxed_in": "r²SCAN", "starting_structure": "a calculated one from the Open Quantum Materials Database"}, "values": {"host_band_gap_eV": 4.79, "stable_charges": null, "transition_levels": [{"charges": "+4/+1", "above_valence_band_eV": null, "below_conduction_band_eV": null}, {"charges": "+1/0", "above_valence_band_eV": 1.14, "below_conduction_band_eV": 3.65}, {"charges": "0/-1", "above_valence_band_eV": 1.16, "below_conduction_band_eV": 3.63}, {"charges": "-1/-2", "above_valence_band_eV": 1.94, "below_conduction_band_eV": 2.84}]}, "ground_state": {"method": "r²SCAN", "program": "our DFT code", "energy_above_hull_meV_per_atom": 51, "magnetic_order": "none"}, "notes_on_the_results": {"notes": ["As the Fermi level rises through the gap, the defect's charge seems to go from +4 to +1, then 0, then −1, then −2. (+4/+1) isn't settled: at a charge of +3, no state was found that holds its electron, but with a calculated band mass of 0.44 free-electron masses that would be bound too tightly for a hydrogen-like model. The charge of +1 may not be stable at all, since the state at a charge of +2 may lie lower. (+1/0) lies 1.14 eV above the valence-band top and 3.65 eV below the conduction-band bottom. (0/−1) lies 1.16 eV above the valence-band top and 3.63 eV below the conduction-band bottom. (−1/−2) lies 1.94 eV above the valence-band top and 2.84 eV below the conduction-band bottom.", "Counting from the valence-band top, the study from r²SCAN's energies, in the same gap, has (+1/0) at 1.20 eV; (0/−1) unsettled at 1.51 eV; (−1/−2) at 2.20 eV. That study's energy at a charge of −1 isn't plain r²SCAN's, whose self-interaction tends to spread a carrier. The trapped hole's energy is taken from its orbital, as calculated in the same structure without that carrier.", "At a charge of −2, its 4 nearest N (at first 1.98 Å away) move by under 0.05 Å on average. At a charge of −1, with one unpaired electron and 70% of the atoms' spin on one N, its 4 nearest N (at first 1.98 Å away) move about 0.05 Å outwards. At a charge of 0, with two unpaired electrons and 73% of the atoms' spin on four N, its 4 nearest N (at first 1.98 Å away) move about 0.05 Å outwards. At a charge of +1, with one unpaired electron and 71% of the atoms' spin on three N, its 4 nearest N (at first 1.98 Å away) move about 0.05 Å outwards. At a charge of +4, one N atom nearby moves 2.1 Å, into the empty site, and then has 3 N at 1.54 to 1.68 Å.", "At a charge of +1, HSE06 leaves a force of 0.9 eV/Å, net of any in the perfect cell, on an atom, so that state might gain up to some tenths of an eV by relaxing. With self-interaction taken out, the study in r²SCAN traps a hole 2.20 eV from the valence-band top, at a charge of −1. Methods can differ by half an eV or more on such a carrier, even on one structure.", "These further numbers aren't settled. By HSE06's own states, at +4, +1, 0, −1 and −2, (+4/+1) lies 0.15 eV above the valence-band top.", "Each charge's spin was chosen at a k-point that splits degenerate levels, and in PBEsol unless another came close there, so a higher one may be the true one. At a charge of +4 it has in effect become N on Zn's site beside a vacancy of N. No barrier to that change was calculated, so a plain vacancy may persist, with other levels. Only the nearest neighbours are listed, so longer bonds may be left out.", "The charge 0 is stable by only 0.01 eV, which is within this method's error, so it may not be stable at all. HSE06 often makes so wide a gap too narrow, by a few tenths of an eV or, in the widest, by over 2 eV, so levels may lie further from one edge or both than is given, and one just inside the true gap may be missed."]}, "run_times": {"this_property": ["Our DFT code, r²SCAN single point (8 atoms, 128 k-points): 6 s on 4 vCPUs (Intel Xeon Platinum 8259CL).", "Our DFT code, HSE06 single point with band energies (8 atoms, 75 k-points, bands at 3 k-points): 19 s on 16 vCPUs (AMD EPYC).", "Our DFT code, r²SCAN single point with band energies (8 atoms, 245 k-points, bands at 4 k-points): 7 s on 4 vCPUs (AMD EPYC).", "Our DFT code, r²SCAN DFPT Γ-point phonons, permittivity and Born charges with their ground state (8 atoms, 128 k-points, further k-points of its own for the field's response): 12 s on 16 vCPUs (AMD EPYC).", "pydefect, finite-size charge corrections, 54 runs: 2 to 5 s each on 4 vCPUs, summing to 2.1 min.", "Its runs, timed or not, include those on the perfect crystal, and the semilocal search for the defect's structures."]}}